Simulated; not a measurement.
{"formula": "WCl4", "space_group": "C2/m", "property": "the formation energy and the cohesive energy", "method": {"name": "the RPA on formation and cohesion, starting from the crystal as relaxed in r²SCAN+rVV10", "program": "VASP 6.6.1", "as_run": ["VASP calculated the energy by the RPA, with exact exchange, on r²SCAN's orbitals, for the structure that r²SCAN+rVV10 relaxed, and moved no atom."], "by_quantity": ["formation energy, cohesive energy: RPA"], "in_general": "Exact exchange plus correlation in the random-phase approximation (RPA), on r²SCAN's orbitals, for the relaxed crystal, its elements and most free atoms, without vibrations. It takes metals and magnets. In our tests it missed 41 measured formation enthalpies by 0.05 eV per atom on average, and r²SCAN by 0.07. Twelve light insulators' cohesive energies were 0.1 to 0.4 eV per atom below the measurements in Goldzak et al. (2022). VASP gives the exchange and correlation energies. In a second check, our DFT code repeats them for the crystal and most elements, but no free atom. Our own scripts combine and extrapolate runs with several cutoffs, k-meshes, boxes and frozen cores.", "caveats": ["The error is judged from the changes with the k-mesh and from tests against a second program. The cohesive energy's error also has an allowance for the free atoms, which is largest, and partly a guess, for an open d shell. Both errors leave out the RPA's own error.", "The RPA's orbitals, r²SCAN's and not PBEsol's, were chosen here partly because they matched measured energies and volumes slightly better, in tests that may have included this crystal."]}, "notes": ["VASP calculated the energy by the RPA, with exact exchange, on r²SCAN's orbitals, for the structure that r²SCAN+rVV10 relaxed, and moved no atom.", "The error is judged from the changes with the k-mesh and from tests against a second program. The cohesive energy's error also has an allowance for the free atoms, which is largest, and partly a guess, for an open d shell. Both errors leave out the RPA's own error. The calculations went as far as 54 k-points for WCl₄, with reduced cutoffs on the finest mesh."], "values": {"formation_energy_by_the_RPA_in_eV_per_atom": -0.93, "cohesive_energy_by_the_RPA_in_eV_per_atom": 3.55}, "structure": {"cell": {"a": 11.727, "b": 6.435, "c": 8.112, "beta": 131.33}, "sites": [["W", "4g", 0, 0.204, 0], ["Cl", "4i", 0.2211, 0, 0.1849], ["Cl", "4i", 0.3155, 0, 0.8454], ["Cl", "8j", 0.0287, 0.2384, 0.3068]], "relaxed_in": "r²SCAN+rVV10", "starting_structure": "a calculated one from the Materials Project"}, "notes_on_the_results": {"notes": ["Formation energy by the RPA: −0.93 ± 0.03 eV per atom, from bcc W (space group Im-3m) and Cl₂ molecules, whose energies were found beforehand. Solid W is as r²SCAN+rVV10 relaxed it.", "r²SCAN+rVV10 itself gives a formation energy of −1.113 eV per atom.", "Cohesive energy by the RPA: 3.55 ± 0.05 eV per atom, from free atoms, without zero-point motion. For comparison, it gives 8.43 for bcc W and 1.16 for Cl₂ molecules, in eV per atom.", "r²SCAN+rVV10 itself gives a cohesive energy of 3.84 eV per atom. On the same structure as the RPA, exact exchange alone gives 1.4 eV per atom. All of these leave out spin–orbit coupling, which lowers a free atom of W, whose shell is open. That alone would make a measured cohesive energy lower, by up to about 0.10 eV per atom."], "on_the_method": {"uncertainty_of_the_calculation": {"formation energy": "0.03 eV per atom", "cohesive energy": "0.05 eV per atom"}}}, "run_times": {"this_calculation": ["Choice of k-meshes: 1 s on 4 vCPUs (AMD EPYC).", "VASP, r²SCAN ground state (10 atoms, 12×12×12 k-mesh): 16 min on 16 vCPUs (Intel Xeon).", "VASP, RPA@r²SCAN total energy with its ground state (10 atoms, 2×2×2 k-mesh, 400 eV cutoff, all bands, 267 eV response cutoff): 91 min on 32 vCPUs (AMD EPYC).", "VASP, RPA@r²SCAN total energy at reduced cutoffs with its ground state (10 atoms, 2×2×2 k-mesh, 320 eV cutoff, bands to 173 eV, 118 eV response cutoff): 5.5 min on 16 vCPUs (Intel Xeon).", "VASP, RPA@r²SCAN total energy at reduced cutoffs with its ground state, 2 runs (10 atoms, 320 eV cutoff, bands to 173 eV, 118 eV response cutoff): 16 min (18 k-points) and 52 min (54 k-points) on 32 vCPUs.", "Together these used 91 vCPU-hours."]}}